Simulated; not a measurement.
{"formula": "FeO3", "space_group": "C2/m", "property": "relaxed structure and formation energy", "method": {"name": "r²SCAN+U+rVV10 (U = 2.5 eV on Fe)", "program": "dft", "known_error": "On oxides and halides with a U in our tests, it missed measured formation enthalpies by 0.03 eV per atom and volumes by 2% on average. Its competing phases and elements may have used any of our builds. Put on one zero, their energies agreed within 0.13 meV per atom in nine of ten, but about one magnetic run in fifty ended in another state."}, "notes": ["The hull is built from a list of measured and predicted phases of these elements, in the same method. Most of those were relaxed by a learned potential and then loosely by DFT, which in a few left the potential's cell as it was.", "The energies of the metals with a U, and of O₂, F₂ and Cl₂, each have a shift that is fitted to measured formation enthalpies.", "A label such as O1 counts that element's sites, in the structure's order.", "The formation energy is relative to Fe's fitted energy and O₂'s fitted energy.", "Our list of phases has no other structure of this formula, so none was compared.", "Its gap is called direct or indirect in the zone of the magnetic cell, which is twice as large as the crystal's primitive cell and folds its bands.", "In our tests on oxides, the gap in r²SCAN with a U missed measured ones by 0.5 eV on average, and was about as often too wide as too narrow.", "r²SCAN+U+rVV10 can choose the wrong magnetic order, or give one to a crystal that really has none."], "caution": "Some of these results are doubtful; see the notes after them.", "structure": {"cell": {"a": 15.764, "b": 2.748, "c": 5.371, "beta": 107.44}, "sites": [["Fe", "4i", 0.1883, 0, 0.2762], ["O", "4i", 0.0161, 0, 0.117], ["O", "4i", 0.3202, 0, 0.4945], ["O", "4i", 0.3244, 0, 0.9471]], "relaxed_in": "r²SCAN+U+rVV10 (U = 2.5 eV on Fe)", "before_relaxation": {"source": "a calculated one from the Alexandria database", "space_group": "C2/m", "cell": {"a": 17.456, "b": 2.837, "c": 5.747, "beta": 101.1}, "sites": [["Fe", "4i", 0.1966, 0, 0.3063], ["O", "4i", 0.0108, 0, 0.1085], ["O", "4i", 0.3124, 0, 0.4739], ["O", "4i", 0.3175, 0, 0.9031]]}}, "values": {"formation_energy_eV_per_atom": -0.79, "energy_above_hull_meV_per_atom": 282, "band_gap_eV": 1.75, "gap_is_direct": false, "least_direct_gap_eV": 1.85, "density_g_per_cm3": 3.11, "volume_Å3_per_atom": 13.87, "magnetic_order": "antiferromagnetic", "kind_of_order_is_decided_in_this_method": true, "net_moment_μB_per_formula_unit": 0.0, "dimensions_of_bonding": 1, "is_polar": false, "nearest_neighbours_Å": {"O–O": 1.21, "Fe–O": 1.8}, "neighbours": {"Fe": "6 O (5 at 1.80 to 2.06 and 1 at 2.59 Å) [FeO₆ octahedron, uneven bonds, angles 82 to 106°]", "O1": "1 O at 1.21 Å and 1 Fe at 2.59 Å (O–O–Fe 115°)", "O2": "3 Fe (2 at 1.88 and 1 at 2.06 Å)", "O3": "2 Fe at 1.80 Å (100° apart)"}, "shortest_distances_of_other_pairs_Å": {"Fe–Fe": 2.75}, "lowest_mixture_of_other_formulas": [{"formula": "Fe2O3", "space_group": "R-3c", "share_of_atoms": 0.625, "formation_energy_eV_per_atom": -1.715, "structure_is_from": "the Materials Project"}, {"formula": "O2", "share_of_atoms": 0.375}], "energy_above_that_mixture_meV_per_atom": 282}, "notes_on_the_results": {"notes": ["A learned potential took the first steps in at least one of the crystal's relaxations, and DFT finished the one that gave this structure. No distortion of lower symmetry was looked for, except any that an order of spins or orbitals brings, so the crystal may be unstable against one.", "The strongest bonds, judged by their lengths, form chains and separate O₂ groups, and the shortest contact between those is Fe–O at 2.59 Å.", "The crystal holds O₂ or O₃ units that are hardly reduced. They gain from oxygen's fitted energy without having reacted, so it looks more stable than it is.", "In its magnetic order, a distortion strains the crystal by up to 0.4% and shifts atoms by up to 0.01 Å, which is averaged out in the structure that is given.", "Occupations of the d shells' natural orbitals, out of 1 for each spin, with U = 2.5 eV on Fe: Fe, majority 0.99 × 3, 0.98, 0.69 and minority 0.40, 0.27, 0.22, 0.19, 0.14.", "The electrons with a U may settle in several states, and this is the lowest that a search found in this cell."]}, "run_times": {"relaxation_and_ground_state": ["The learned potential PET-OMat, first guess at the structure, which DFT may not use (8 atoms): 9 s on 4 vCPUs (AMD EPYC).", "r²SCAN+U+rVV10 single point, 13 runs: from 7 s (16 atoms, 24 k-points, spin-polarised, light settings) to 31 s (16 atoms, 32 k-points, spin-polarised, light settings) on 4 vCPUs, summing to 2.9 min.", "r²SCAN+U+rVV10 single point, 113 runs (spin-polarised): from 4 s (16 atoms, 24 k-points, light settings) to 2.2 min (16 atoms, 210 k-points) on 16 vCPUs, summing to 25 min.", "r²SCAN+U+rVV10 search for the lowest filling of the orbitals, 2 runs (spin-polarised, light settings): 16 s (16 atoms, 12 k-points) and 36 s (8 atoms, 36 k-points) on 4 vCPUs (AMD EPYC).", "r²SCAN+U+rVV10 search for the lowest filling of the orbitals (16 atoms, 18 k-points, spin-polarised, light settings): 18 s on 16 vCPUs (Intel Xeon).", "r²SCAN+U+rVV10 relaxation, 26 runs (spin-polarised): from 9 s (16 atoms, 48 k-points, 2 steps) to 70 s (16 atoms, 48 k-points, 15 steps) on 16 vCPUs, summing to 13 min.", "r²SCAN+U+rVV10 single point (8 atoms, 225 k-points, spin-polarised, light settings): 16 s on 16 vCPUs (AMD EPYC).", "r²SCAN+U+rVV10 single point with band energies, 2 runs (16 atoms, 240 k-points, spin-polarised): 33 s (bands at 38 k-points) and 79 s (bands at 190 k-points) on 16 vCPUs (Intel Xeon).", "Together these used 11 vCPU-hours."]}}